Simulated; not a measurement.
{"formula": "BiCdSe2I", "space_group": "C2/m", "property": "effective masses", "method": {"name": "r²SCAN+rVV10 without spin–orbit coupling or phonons, as the bare bands' conductivity masses, averaged over each edge's carriers at 300 K", "program": "The DFT code and BoltzTraP2 26.3.1", "known_error": "Without spin–orbit coupling, masses in compounds of Tl, Pb, Bi, Po or At can be far off, and in our tests on two lead chalcogenides were about four times the measured ones or more."}, "notes": ["A carrier's mass is the harmonic mean over directions.", "The distance to the next band is the least at one k-point, among the states within 0.1 eV of the edge.", "Spin–orbit coupling on its heavy atoms can change the masses markedly.", "Coordinates of k are in the reciprocal axes of the conventional cell.", "The remaining notes are on the crystal's structure and ground state.", "Without spin–orbit coupling, the gap in r²SCAN+rVV10 of a compound of Pb, Bi or Po can be far wider than the real one, as it is in PbTe and Bi₂Te₃.", "With spin–orbit coupling a gap in r²SCAN+rVV10 is usually too narrow, so it needn't be nearer the real one than the gap without."], "caution": "Some of these results are doubtful; see the notes after them.", "structure": {"cell": {"a": 13.636, "b": 4.193, "c": 10.19, "beta": 91.44}, "sites": [["Bi", "4i", 0.2846, 0, 0.1874], ["Cd", "2a", 0, 0, 0], ["Cd", "2c", 0, 0, 0.5], ["Se", "4i", 0.0795, 0, 0.7582], ["Se", "4i", 0.3578, 0, 0.9419], ["I", "4i", 0.3602, 0, 0.5754]], "relaxed_in": "r²SCAN+rVV10", "starting_structure": "a calculated one from the Materials Project"}, "values": {"electron_mass_mₑ": 0.31, "electron_masses_by_direction_mₑ": {"along b": 0.16, "at 2° from c": 0.38, "at 2° from the normal to the bc plane": 1.1}, "electron_density_of_states_mass_mₑ": 0.59, "effective_density_of_conduction_states_at_300_K_per_cm3": 1.1e+19, "conduction_bottom_at": "near k = (0.67, 0, 0)", "distance_to_the_next_conduction_band_eV": 0.4, "hole_mass_mₑ": 0.94, "hole_masses_by_direction_mₑ": {"at 7° from c": 0.89, "along b": 0.91, "at 7° from the normal to the bc plane": 1.0}, "hole_density_of_states_mass_mₑ": 1.1, "effective_density_of_valence_states_at_300_K_per_cm3": 3.1e+19, "valence_top_at": "zone-boundary point k = (1, 0, 0)", "distance_to_the_next_valence_band_eV": 0.1}, "ground_state": {"method": "r²SCAN+rVV10", "program": "dft", "energy_above_hull_meV_per_atom": 3, "magnetic_order": "none"}, "notes_on_the_results": {"notes": ["A check of the slopes at some points suggests that the interpolation makes the holes about 11% too heavy."]}, "run_times": {"this_property": ["r²SCAN+rVV10 single point with band energies, 6 runs (10 atoms, 40 k-points): from 11 s (bands at 56 k-points) to 19 s (bands at 250 k-points) on 16 vCPUs (AMD EPYC), summing to 92 s.", "r²SCAN+rVV10 single point with band energies (10 atoms, 40 k-points, bands at 1 k-point): 13 s on 4 vCPUs (AMD EPYC).", "BoltzTraP2, band interpolation and Boltzmann transport (10 atoms, 6 bands, 815 irreducible k-points): 36 s on 4 vCPUs (AMD EPYC).", "Together these used 28 vCPU-minutes."]}}